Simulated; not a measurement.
{"title": "On CoCl₂(10-14), Al(CH₃)₃ hands one CH₃ to one Co atom, and leaves with one of the surface's halogen atoms", "sort": "barrier of a ligand exchange", "process": "A model of a step in thermal atomic layer etching. Materials and reagents are varied systematically, so this pair needn't be a known or workable etch.", "equation": "Cl* + Al(CH₃)₃ → CH₃* + AlCl(CH₃)₂", "notation": "A star marks what is bound to the surface. Each gas is the one written molecule, though some would condense or form dimers, as those of Al and Ga do strongly.", "surface": "CoCl₂(10-14). The reacting atom is one of the top Co atoms, chosen for its low coordination. It starts with 5 Cl as neighbours, of which no Cl is terminal. Only paths that hand the ligand to that atom were searched.", "series": [{"series": "On chlorides, heavier halides and chlorinated surfaces, Al(CH₃)₃ hands one CH₃ to a metal atom, and leaves with one of the surface's halogen atoms", "what_changes": "the surface", "here": "CoCl₂(10-14)"}, {"series": "On the (10-14) face of a dichloride of the CdCl₂ type, Al(CH₃)₃ hands one CH₃ to a metal atom, and leaves with one of the surface's halogen atoms", "what_changes": "the compound", "here": "CoCl₂"}, {"series": "On CoCl₂(10-14), a reagent hands one CH₃ to one Co atom, and leaves with one of the surface's halogen atoms", "what_changes": "the reagent", "here": "Al(CH₃)₃"}], "method": {"slab": "The slab was cut from the crystal, at r²SCAN+rVV10's lattice, as a stoichiometric and nonpolar one whose ending the learned potential PET-MAD chose. Both its sides were relaxed in r²SCAN+rVV10 before its lowest atoms were held. Its ions start in high spin, all parallel. The searches for lower electronic states keep that order, and no Hubbard U is used. For this record DFT relaxed all but the 18 held atoms of the slab's 72 (Co₂₄Cl₄₈), in a periodic cell of 12.70 by 12.70 Å at 67° (1.49 nm²) that is 25 Å high.", "dft": "Plane-wave PAW DFT, with a cutoff of 510 eV (around which the plane waves fade out), the Γ point alone, Gaussian smearing of 0.02 eV and a dipole correction. Each gas is one molecule in a box, at the same cutoff. Structures were converged on r²SCAN+rVV10's own forces, to 0.03 eV/Å unless a doubt says otherwise, by our optimiser, in which a learned potential only chooses the next point. Each energy is then a single point with a search for lower electronic states, magnetic ones included. The values in HSE06-D3(BJ), rev-vdW-DF2 and RPBE are such single points on r²SCAN+rVV10's structures, and not those methods' own minima or saddles. RPBE has no dispersion term, so can put a state that dispersion binds, as it does a large adsorbed molecule, far too high.", "search": "Paths were searched with the potential PET-MAD (PET-MAD-S 1.6, learned from r²SCAN without spin), with D3(BJ) added. From 48 choices of reacting atoms it relaxed 250 poses with the bonds half made, tried to climb from 46 of them to saddles, and drove the bonds from 20 other starts, and found 24 paths, repeats included. The choices were of these sorts: Al goes to a bridging Cl of the same Co atom; Al goes to a bridging Cl that isn't bonded to that Co atom. 3 of the lowest paths were then tried in DFT. The record gives one that runs downhill from the gas if there is one, and otherwise the lowest, preferring those without side reactions. Each saddle has a negative curvature in DFT, and was followed down on both sides. A lower path, or another reaction altogether, may exist. Any barrier between the gas and the path's start wasn't searched for in DFT. Where a path's products lie above its saddle, it was ranked mostly by their energy in the potential. That potential was shown Mg in place of Co, and Zn for the reacting atom. The potential also searched for deeper bound states, from about 30 starts in which the ligand had already passed. In r²SCAN+rVV10, none had a rise to the products over 0.1 eV above the path's largest.", "zero_point_terms": "They are harmonic, from the vibrations of 17 atoms at and around the reacting bonds, with all the others held. None is given for a value whose free molecule isn't wholly among those atoms.", "warnings": "The optimiser's points go through the program's interface for dynamics, which can warn of a trajectory's energy whenever the search jumps to an unrelated structure. A real change of electronic state at a given structure shows against its single point, and is then listed as a doubt."}, "known_errors": ["This sort missed our check against the temperatures at which chlorosilanes begin to exchange Cl for F on fluoride powders, which tests only an order. Over 14 cases, the path's highest point over the free reagent in r²SCAN+rVV10 put 16 of 22 like pairs (73%) in the measured order, where the mark was 75% and chance gives 50%. No other reagent or sort of surface was tested. Si(CH₃)₄, which doesn't react, lay above SiCl₄ on 5 of the 5 fluorides that have both values, where the mark was 5 of 6. No single step's measured barrier was found.", "A search with twice the effort and another seed led DFT to a highest saddle or a product over 0.1 eV lower in 8 of 28 repeated cases (by up to 1.19 eV), and to another sort of outcome in 3. On bare oxides alone, it found a lower one in 4 of 7. A finer k-mesh changed 14 cases' energies by 0.003 eV on average (0.4% of their mean size), and by at most 0.01.", "Molecules and crystals passed our check of the changes between like cases, against measured or tabulated enthalpies, which include the vibrations that these energies lack. r²SCAN+rVV10's mean errors, with their shares of the enthalpies' mean size, were 0.17 eV (5%) for 19 sublimations of halides, 0.10 eV (9%) for 13 gaseous dimers and adducts, 0.31 eV (33%) for 9 gas reactions that each exchange two to four F for Cl (half of it from InF₃ alone) and 0.33 eV (35%) for 4 reactions that form gaseous acetylacetonates. In the first two groups its values mostly lie above the enthalpies. On r²SCAN+rVV10's structures the four shares were 4, 8, 50 and 52% in HSE06-D3(BJ); 11, 10, 39 and 46% in rev-vdW-DF2; 43, 42, 41 and 53% in RPBE; 4, 5, 35 and 24% in ωB97M-V.", "Energies are electronic ones, extrapolated to no smearing, with no zero-point, thermal or entropy terms and no spin–orbit coupling. They hold for this slab and coverage, and the slab's size wasn't varied for this case."], "doubts": ["Some of these results are doubtful; see the notes after them."], "reacting_bonds": {"site_and_mechanism": "Al goes to a bridging Cl of the same Co atom", "bonds_to_form": ["C74–Co15", "Al73–Cl63"], "bonds_to_break": ["Al73–C74"], "bonds_free_to_break_or_stay": ["Cl63–Co15", "Cl63–Co17"]}, "outcome": "One saddle was found on the path. The step's largest rise is from the path's start to the products apart.", "values": [{"quantity": "barrier", "definition": "The energy of the saddle less that of the path's start.", "eV": {"r²SCAN+rVV10": 0.91, "HSE06-D3(BJ)": 0.96, "rev-vdW-DF2": 0.51, "RPBE": 0.66}, "agreement": "The slab's 3 methods with dispersion span 0.45 eV, or 49% of r²SCAN+rVV10's value.", "zero_point_term_to_add_eV": {"r²SCAN+rVV10": -0.04}}, {"quantity": "saddle's energy from the gas", "definition": "The energy of the saddle less that of the reactants apart. It's negative where the saddle lies below the gas's level.", "eV": {"r²SCAN+rVV10": -0.17, "HSE06-D3(BJ)": -0.08, "rev-vdW-DF2": -0.34, "RPBE": 0.85}, "agreement": "The slab's 3 methods with dispersion agree on the sign, and span 0.26 eV, or 153% of r²SCAN+rVV10's value. RPBE, without dispersion, has the opposite sign to r²SCAN+rVV10."}, {"quantity": "reverse barrier", "definition": "The energy of the saddle less that of the path's end.", "eV": {"r²SCAN+rVV10": 0.23, "HSE06-D3(BJ)": -0.09, "rev-vdW-DF2": 0.91, "RPBE": 0.76}, "agreement": "The slab's 3 methods with dispersion disagree on the sign, and span 1.00 eV, at least twice the size of r²SCAN+rVV10's value.", "zero_point_term_to_add_eV": {"r²SCAN+rVV10": -0.02}}, {"quantity": "largest rise", "definition": "Each method's own largest rise from one state to a later one, between the reactants and the products, among the states that it calculated. In r²SCAN+rVV10 it's from the path's start to the products apart.", "eV": {"r²SCAN+rVV10": 1.71, "HSE06-D3(BJ)": 1.8, "rev-vdW-DF2": 1.63, "RPBE": 0.85}, "agreement": "The slab's 3 methods with dispersion span 0.17 eV, or 10% of r²SCAN+rVV10's value."}, {"quantity": "adsorption energy", "definition": "The energy of the path's start less that of the reactants apart. It's negative where the gas binds. That state is a chemically bound adduct, with Al73–Cl63 formed. Only places near the reacting sites were searched.", "eV": {"r²SCAN+rVV10": -1.08, "HSE06-D3(BJ)": -1.04, "rev-vdW-DF2": -0.85, "RPBE": 0.18}, "agreement": "The slab's 3 methods with dispersion agree on the sign, and span 0.23 eV, or 21% of r²SCAN+rVV10's value. RPBE, without dispersion, has the opposite sign to r²SCAN+rVV10."}, {"quantity": "reaction energy", "definition": "The energy of the products apart less that of the reactants apart. It's negative where the step releases energy. The surface after was relaxed from this path's end, and may not be in its lowest form.", "eV": {"r²SCAN+rVV10": 0.63, "HSE06-D3(BJ)": 0.76, "rev-vdW-DF2": 0.38, "RPBE": 0.47}, "agreement": "The slab's 3 methods with dispersion agree on the sign, and span 0.38 eV, or 60% of r²SCAN+rVV10's value. RPBE, without dispersion, has the same sign as r²SCAN+rVV10."}, {"quantity": "reaction energy before anything leaves", "definition": "The energy of the path's end less that of the reactants apart.", "eV": {"r²SCAN+rVV10": -0.4, "HSE06-D3(BJ)": 0.01, "rev-vdW-DF2": -1.25, "RPBE": 0.09}, "agreement": "The slab's 3 methods with dispersion lie on both sides of zero, and span 1.26 eV, at least twice the size of r²SCAN+rVV10's value. RPBE, without dispersion, has the opposite sign to r²SCAN+rVV10."}, {"quantity": "desorption energy of what leaves", "definition": "The energy of the products apart less that of the path's end. It includes the surface's relaxation afterwards, and no barrier to it was searched for.", "eV": {"r²SCAN+rVV10": 1.03, "HSE06-D3(BJ)": 0.75, "rev-vdW-DF2": 1.63, "RPBE": 0.38}, "agreement": "The slab's 3 methods with dispersion agree on the sign, and span 0.88 eV, or 85% of r²SCAN+rVV10's value. RPBE, without dispersion, has the same sign as r²SCAN+rVV10."}, {"quantity": "reaction energy once the surface has settled", "definition": "The same equation's energy, with the surface after in the lowest form that a separate search found for the ligand on that atom. It was relaxed by DFT, at a cutoff of 570 eV throughout, and no path to it was calculated. This record's doubts don't cover that form. In r²SCAN+rVV10 another spin of the surface lies within 0.3 eV, which the other methods didn't calculate and may prefer. r²SCAN+rVV10 chose that product, and in rev-vdW-DF2 the path's own is lower.", "eV": {"r²SCAN+rVV10": 0.58, "rev-vdW-DF2": 0.48, "RPBE": 0.45, "ωB97M-V": 0.62}, "agreement": "The slab's 3 methods with dispersion agree on the sign, and span 0.14 eV, or 24% of r²SCAN+rVV10's value. RPBE, without dispersion, has the same sign as r²SCAN+rVV10."}], "rate_constants": {"about": "log₁₀ of rates in s⁻¹ over one saddle at one site, by harmonic transition-state theory. Each takes its method's energies, and r²SCAN+rVV10's quantum vibrations of the atoms that the zero-point terms cover, with those under 50 cm⁻¹ raised to that. The spread is that of the methods with dispersion. It isn't the whole error, since tunnelling, other paths, anharmonic motion and the other atoms' entropy are left out. None is given where a barrier is too low for the theory, or from a molecule that the method binds by under 3kT. They haven't been checked against measurements, and aren't rates of growth or etching.", "tables": [{"of": "From the path's start over the saddle. The molecule can desorb instead, so this doesn't rank gases by how readily they react. The products lie above this saddle, so the whole step can be far slower.", "rates": [{"celsius": 150, "log10_per_second": {"r²SCAN+rVV10": 2.9, "HSE06-D3(BJ)": 2.3, "rev-vdW-DF2": 7.6, "RPBE": null}, "spread_in_decades": 5.3}, {"celsius": 250, "log10_per_second": {"r²SCAN+rVV10": 4.9, "HSE06-D3(BJ)": 4.5, "rev-vdW-DF2": 8.7, "RPBE": null}, "spread_in_decades": 4.2}, {"celsius": 350, "log10_per_second": {"r²SCAN+rVV10": 6.3, "HSE06-D3(BJ)": 5.9, "rev-vdW-DF2": 9.5, "RPBE": null}, "spread_in_decades": 3.6}]}, {"of": "Backwards from the path's end over the saddle. The molecule can desorb instead, so this doesn't rank gases by how readily they react.", "rates": [{"celsius": 150, "log10_per_second": {"r²SCAN+rVV10": 9.8, "HSE06-D3(BJ)": null, "rev-vdW-DF2": 1.7, "RPBE": 3.5}}, {"celsius": 250, "log10_per_second": {"r²SCAN+rVV10": 10.3, "HSE06-D3(BJ)": null, "rev-vdW-DF2": 3.7, "RPBE": 5.2}}, {"celsius": 350, "log10_per_second": {"r²SCAN+rVV10": 10.6, "HSE06-D3(BJ)": null, "rev-vdW-DF2": 5.1, "RPBE": 6.4}}]}]}, "notes": ["Where two minima follow each other on the path, the saddle between them wasn't located. They can differ in conformation or in bonding.", "The potential also found a route to the products apart with no saddle, whose top it puts at +0.5 eV, so the gas may be able to leave without crossing this one.", "The bond Al73–Cl63 is already made at the path's start, so the reagent is chemically bound there, and any barrier to that bond's forming is unknown.", "HSE06-D3(BJ)'s values are less sure, since the program warned of the surface before the step, the path's start, the saddle, the path's end and the surface after the step (dispersion reference change).", "D3's coefficients for Co switch near these structures, by a step of about 0.05 eV for each such atom, so HSE06-D3(BJ)'s values, and any that build on them, are less sure."], "states": {"about": "All of these are r²SCAN+rVV10's, unless a key names another method. An atom's number is its place in the cell, and a bonded neighbour is any atom within about 1.3 times the sum of the covalent radii, which at a saddle can be a mere contact. Energies count from the surface before the step, with any arriving gas far away. An imaginary wavenumber is from DFT's curvature along a direction that the optimiser's model gave, so its size is a lower limit. Stiff vibrations are the harmonic ones above 1300 cm⁻¹, of the atoms around the reacting bonds alone. Atoms' moments are Hirshfeld's. A slab's gap and edges are those of the whole thin slab at its k-points, surface states and underside included, so they aren't the material's own. Where a molecule has no bound empty level, its LUMO is a state of its box. The dipole is the whole cell's, and is positive where its positive end is on top.", "in_order": [{"state": "the surface before the step", "is": "a minimum", "lengths_Å": {"Cl63–Co15": 2.32, "Cl63–Co17": 2.32}, "bonded_neighbours_Å": {"Co15": "Cl63 2.32, Cl62 2.32, Cl44 2.35, Cl60 2.49, Cl45 2.49", "Co17": "Cl63 2.32, Cl64 2.32, Cl47 2.35, Cl45 2.49, Cl49 2.49", "Cl63": "Co17 2.32, Co15 2.32"}, "bader_charges_e": {"Co15": 1.21, "Co17": 1.21, "Cl63": -0.6}, "moments_muB": {"cell": 72.0, "Co15": 2.64}, "gap_eV": {"r²SCAN+rVV10": 1.56, "HSE06-D3(BJ)": 3.9}, "band_edges_from_the_vacuum_eV": {"r²SCAN+rVV10": {"highest_filled": -6.66, "lowest_empty": -5.1}, "HSE06-D3(BJ)": {"highest_filled": -7.62, "lowest_empty": -3.72}}, "dipole_e_Å": 0.01}, {"state": "the arriving gas", "is": "a molecule of AlC₃H₉", "lengths_Å": {"Al73–C74": 1.95}, "stiff_vibrations_per_cm": [1445, 1445, 3008, 3068, 3096], "bonded_neighbours_Å": {"Al73": "C82 1.95, C74 1.95, C78 1.95", "C74": "H75 1.09, H77 1.09, H76 1.10, Al73 1.95"}, "bader_charges_e": {"Al73": 2.35, "C74": -0.75}, "homo_lumo_gap_eV": {"r²SCAN+rVV10": 5.77, "HSE06-D3(BJ)": 6.42}}, {"state": "the path's start", "is": "a minimum", "energy_eV": -1.08, "lengths_Å": {"C74–Co15": 2.7, "Al73–Cl63": 2.31, "Al73–C74": 1.98, "Cl63–Co15": 2.43, "Cl63–Co17": 2.49}, "stiff_vibrations_per_cm": [1422, 1452, 2969, 3006, 3095], "bonded_neighbours_Å": {"Co15": "Cl62 2.33, Cl44 2.39, Cl63 2.43, Cl45 2.44, Cl60 2.47", "Co17": "C82 2.26, Cl64 2.38, Cl49 2.49, Cl45 2.49, Cl63 2.49, Cl47 2.49", "Cl63": "Al73 2.31, Co15 2.43, Co17 2.49", "Al73": "C78 1.94, C74 1.98, C82 2.05, Cl63 2.31", "C74": "H75 1.09, H76 1.10, H77 1.10, Al73 1.98"}, "bader_charges_e": {"Co15": 1.22, "Co17": 1.19, "Cl63": -0.74, "Al73": 2.4, "C74": -0.74, "sum over the atoms from the gas": 0.21}, "moments_muB": {"cell": 72.0, "Co15": 2.62}, "gap_eV": {"r²SCAN+rVV10": 1.55, "HSE06-D3(BJ)": 3.84}, "dipole_e_Å": 0.27, "other_bonds_since_the_reactants": "Co17–C82 formed"}, {"state": "intermediate 1", "is": "a minimum", "energy_eV": -1.08, "lengths_Å": {"C74–Co15": 2.23, "Al73–Cl63": 2.33, "Al73–C74": 2.06, "Cl63–Co15": 2.5, "Cl63–Co17": 2.41}}, {"state": "the saddle", "is": "a saddle", "energy_eV": -0.17, "lengths_Å": {"C74–Co15": 2.0, "Al73–Cl63": 2.23, "Al73–C74": 3.07, "Cl63–Co15": 2.74, "Cl63–Co17": 2.45}, "angles_deg": {"Al73–C74–Co15": 90, "Cl63–Co15–C74": 89, "C74–Al73–Cl63": 77, "Co15–Cl63–Al73": 94, "Co17–Cl63–Al73": 117}, "imaginary_wavenumber_per_cm": 94, "stiff_vibrations_per_cm": [1412, 1449, 2885, 3022, 3090], "bonded_neighbours_Å": {"Co15": "C74 2.00, Cl62 2.39, Cl60 2.46, Cl45 2.57", "Co17": "Cl64 2.29, Cl47 2.33, Cl45 2.37, Cl63 2.45, Cl49 2.48", "Cl63": "Al73 2.23, Co17 2.45", "Al73": "C78 1.93, C82 1.93, Cl63 2.23", "C74": "H75 1.09, H77 1.10, H76 1.11, Co15 2.00"}, "bader_charges_e": {"Co15": 1.09, "Co17": 1.21, "Cl63": -0.78, "Al73": 2.35, "C74": -0.33}, "moments_muB": {"cell": 72.0, "Co15": 2.61}, "gap_eV": {"r²SCAN+rVV10": 0.36, "HSE06-D3(BJ)": 2.36}, "dipole_e_Å": 0.2}, {"state": "the path's end", "is": "a minimum", "energy_eV": -0.4, "lengths_Å": {"C74–Co15": 1.99, "Al73–Cl63": 2.3, "Al73–C74": 4.18, "Cl63–Co15": 2.68, "Cl63–Co17": 2.42}, "stiff_vibrations_per_cm": [1415, 1421, 3018, 3132, 3147], "bonded_neighbours_Å": {"Co15": "C74 1.99, Cl62 2.36, Cl60 2.45, Cl45 2.46, Cl44 2.56", "Co17": "Cl64 2.29, Cl47 2.34, Cl63 2.42, Cl45 2.42, Cl49 2.45", "Cl63": "Al73 2.30, Co17 2.42", "Al73": "C82 1.94, C78 1.94, Cl63 2.30, Cl56 2.35", "C74": "H75 1.09, H76 1.09, H77 1.09, Co15 1.99"}, "bader_charges_e": {"Co15": 1.12, "Co17": 1.19, "Cl63": -0.77, "Al73": 2.38, "C74": -0.25}, "moments_muB": {"cell": 71.05, "Co15": 2.34}, "gap_eV": {"r²SCAN+rVV10": 0.0, "HSE06-D3(BJ)": 0.7}, "dipole_e_Å": 0.24, "other_bonds_since_the_reactants": "Cl56–Al73 formed"}, {"state": "the surface after the step", "is": "a minimum", "lengths_Å": {"C74–Co15": 1.99}, "stiff_vibrations_per_cm": [1426, 1450, 2873, 3031, 3081], "bonded_neighbours_Å": {"Co15": "C74 1.99, Cl62 2.32, Cl44 2.37, Cl60 2.46", "Co17": "Cl64 2.30, Cl45 2.30, Cl47 2.33, Cl49 2.35", "C74": "H77 1.09, H75 1.09, H76 1.11, Co15 1.99"}, "bader_charges_e": {"Co15": 1.07, "Co17": 1.19, "C74": -0.34}, "moments_muB": {"cell": 72.0, "Co15": 2.63}, "gap_eV": {"r²SCAN+rVV10": 0.56, "HSE06-D3(BJ)": 2.52}, "band_edges_from_the_vacuum_eV": {"r²SCAN+rVV10": {"highest_filled": -5.7, "lowest_empty": -5.15}, "HSE06-D3(BJ)": {"highest_filled": -6.37, "lowest_empty": -3.85}}, "dipole_e_Å": 0.02, "other_bonds_since_the_reactants": "Co15–Cl45 parted"}, {"state": "the leaving gas", "is": "a molecule of AlC₂H₆Cl", "lengths_Å": {"Al73–Cl63": 2.11}, "bonded_neighbours_Å": {"Cl63": "Al73 2.11", "Al73": "C78 1.94, C82 1.94, Cl63 2.11"}, "bader_charges_e": {"Cl63": -0.85, "Al73": 2.36}, "homo_lumo_gap_eV": {"r²SCAN+rVV10": 5.82, "HSE06-D3(BJ)": 6.49}}]}, "structures": {"about": "Positions in Å of the reacting groups and the atoms that hold them, with the vacuum along +z. The minima and saddles are r²SCAN+rVV10's. The slab is periodic in its plane, so two bonded atoms may be printed a cell apart.", "the path's start": "Co15 14.65 9.91 13.76; Co17 11.68 7.85 13.96; Cl44 14.74 9.75 11.37; Cl45 14.14 7.52 13.77; Cl47 11.76 7.74 11.47; Cl49 11.04 5.45 13.77; Cl56 10.18 13.35 13.73; Cl60 17.08 9.48 13.76; Cl62 15.27 12.13 14.05; Cl63 12.25 10.27 13.80; Cl64 9.33 8.21 14.03; Al73 12.39 9.69 16.03; C74 14.32 9.87 16.44; H75 14.58 10.90 16.66; H76 14.42 9.31 17.39; H77 15.16 9.45 15.86; C78 11.11 10.82 16.97; H79 11.37 11.87 16.87; H80 10.11 10.69 16.57; H81 11.06 10.60 18.04; C82 11.81 7.72 16.21; H83 10.76 7.58 16.48; H84 12.22 6.77 15.86; H85 12.36 7.84 17.16", "the saddle": "Co15 14.73 9.91 14.25; Co17 11.56 7.95 13.58; Cl44 14.74 9.71 11.46; Cl45 13.88 7.52 13.80; Cl47 11.72 7.78 11.26; Cl49 11.07 5.52 13.71; Cl56 10.26 13.27 13.77; Cl60 17.13 9.52 13.85; Cl62 15.23 12.21 13.87; Cl63 12.08 10.34 13.70; Cl64 9.35 8.18 14.12; Al73 11.68 11.35 15.65; C74 14.28 9.82 16.19; H75 14.71 10.66 16.75; H76 13.21 9.74 16.46; H77 14.72 8.89 16.58; C78 12.69 12.87 16.29; H79 13.51 13.18 15.66; H80 12.01 13.72 16.43; H81 13.09 12.61 17.27; C82 10.20 10.52 16.57; H83 9.28 10.58 15.98; H84 10.36 9.47 16.78; H85 10.02 11.03 17.53", "the path's end": "Co15 14.76 9.83 14.05; Co17 11.53 7.95 13.62; Cl44 14.73 9.73 11.50; Cl45 13.91 7.53 13.80; Cl47 11.72 7.79 11.30; Cl49 11.06 5.55 13.75; Cl56 10.30 13.19 13.78; Cl60 17.17 9.51 13.78; Cl62 15.21 12.14 13.92; Cl63 12.12 10.27 13.96; Cl64 9.30 8.20 14.12; Al73 11.16 11.76 15.42; C74 14.73 9.67 16.03; H75 15.25 10.53 16.45; H76 13.71 9.61 16.39; H77 15.28 8.75 16.23; C78 12.55 12.76 16.33; H79 13.37 13.09 15.70; H80 12.11 13.65 16.80; H81 12.98 12.16 17.14; C82 9.67 10.97 16.37; H83 8.95 10.43 15.75; H84 10.03 10.28 17.13; H85 9.12 11.76 16.90"}, "notes_on_the_results": {"doubts": ["In the path's end the gap has closed, or nearly, so electrons have probably moved in a way that this functional and cell describe poorly."]}, "run_times": ["search for a molecule's low forms with the learned potential OrbMol-v2, 2 runs (10 to 13 atoms): 18 to 21 s each on 8 vCPUs (AMD EPYC).", "search for the step's paths with the learned potential PET-MAD and D3(BJ) (85 atoms): 3,458 s on 16 vCPUs (AMD EPYC).", "r²SCAN+rVV10 relaxation, with the learned potential PET-MAD choosing the steps, 16 runs (72 to 85 atoms): 270 to 1,929 s each on 16 vCPUs (AMD EPYC, AMD EPYC 9755, Intel Xeon).", "r²SCAN+rVV10 single point, with a search for lower electronic states, 20 runs (72 to 85 atoms): 195 to 975 s each on 16 vCPUs (AMD EPYC, AMD EPYC 9755, Intel Xeon, Intel Xeon 6975P-C).", "r²SCAN+rVV10 relaxation of a molecule in the DFT code, with the learned potential PET-MAD choosing the steps, 3 runs (10 to 13 atoms): 36 to 59 s each on 8 vCPUs (AMD EPYC, Intel Xeon).", "r²SCAN+rVV10 single point of a molecule in the DFT code, with a search for lower electronic states, 5 runs (10 to 13 atoms): 25 to 64 s each on 8 vCPUs (AMD EPYC, Intel Xeon).", "r²SCAN+rVV10 search for saddles and their ends in the DFT code, with the learned potential PET-MAD choosing the steps (85 atoms): 25,940 s on 16 vCPUs (Intel Xeon).", "rev-vdW-DF2 single point of a molecule in the DFT code, with a search for lower electronic states, 4 runs (10 to 13 atoms): 32 to 43 s each on 8 vCPUs (AMD EPYC, Intel Xeon).", "RPBE single point of a molecule in the DFT code, with a search for lower electronic states, 4 runs (10 to 13 atoms): 11 to 26 s each on 8 vCPUs (AMD EPYC, Intel Xeon).", "HSE06-D3(BJ) single point of a molecule in the DFT code, with a search for lower electronic states, 4 runs (10 to 13 atoms): 23 to 50 s each on 8 vCPUs (AMD EPYC, Intel Xeon).", "rev-vdW-DF2 single point, with a search for lower electronic states, 3 runs (72 to 75 atoms): 100 to 219 s each on 16 vCPUs (AMD EPYC).", "RPBE single point, with a search for lower electronic states, 3 runs (72 to 75 atoms): 73 to 165 s each on 16 vCPUs (AMD EPYC).", "HSE06-D3(BJ) single point, with a search for lower electronic states, 2 runs (72 to 75 atoms): 33 to 56 s each on one H200.", "rev-vdW-DF2 single points on 4 structures in the DFT code, with a search for lower electronic states (85 atoms): 1,000 s on 16 vCPUs (Intel Xeon).", "RPBE single points on 4 structures in the DFT code, with a search for lower electronic states (85 atoms): 781 s on 16 vCPUs (Intel Xeon).", "HSE06-D3(BJ) single points on 4 structures in the DFT code, with a search for lower electronic states (85 atoms): 161 s on one H100.", "r²SCAN+rVV10 force constants by finite differences in the DFT code, 5 runs (72 to 85 atoms): 2,018 to 5,252 s each on 16 vCPUs (Intel Xeon).", "r²SCAN+rVV10 force constants by finite differences in the DFT code, 2 runs (10 to 13 atoms): 188 to 425 s each on 8 vCPUs (Intel Xeon).", "search for bound states with the learned potential PET-MAD and D3(BJ) (85 atoms): 172 s on 16 vCPUs (Intel Xeon).", "HSE06-D3(BJ) single point, with a search for lower electronic states (72 atoms): 38 s on one H100.", "ωB97M-V single point, with a search for lower electronic states, 2 runs (72 to 75 atoms): 108 to 124 s each on one H200.", "search for low forms with the learned potential PET-MAD and D3(BJ), 2 runs (75 atoms): 618 to 662 s each on 16 vCPUs (AMD EPYC).", "anneals by molecular dynamics, and relaxations with a learned potential, and not DFT (75 atoms): 60 s on one shared H100.", "r²SCAN+rVV10 relaxation of a molecule in the DFT code, with the learned potential OrbMol-v2 choosing the steps, 2 runs (10 to 13 atoms): 19 to 20 s each on 16 vCPUs (AMD EPYC).", "a run of the DFT code that needed more memory, 2 runs (10 to 13 atoms): 31 to 33 s each on 8 vCPUs (AMD EPYC).", "ωB97M-V single point of a molecule in the DFT code, with a search for lower electronic states, 2 runs (10 to 13 atoms): 17 to 19 s each on one H200."]}